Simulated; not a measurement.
{"formula": "YZnAl", "space_group": "Ima2", "property": "orbital make-up of the electronic states", "method": {"name": "r²SCAN, with Löwdin's projections of the states", "program": "our DFT code", "known_error": "In our tests on 61 crystals, our DFT code and VASP agreed within 0.05 eV on a centre and 1 point on a share nine times in ten, but another choice of orbitals often changes a share by 10 to 60% of itself, and typically moves a centre by 0.1 eV, or by 0.3 for an early metal's d and 0.7 for a metal's p."}, "notes": ["Our DFT code projects the states on free atoms' orbitals, made orthogonal by Löwdin's method, and our own script averages over energy, so counts and shares are approximate.", "A shell's centre is the mean energy of the middle 80% of its filled states, over all its element's atoms, and its marks are the means around their 10% and 90% points. Its count includes its share of the bonds, so a formally empty shell has one too.", "In our tests against measurement (in arXiv:1505.05245 and arXiv:2007.11150), r²SCAN put the d states of Zn and Cd 1.6 to 3.2 eV too high.", "Energies are from the Fermi level, and states are counted down to −17 eV. A shell may have gaps between its marks, so its centre is a mean and needn't be a level. Weight in a distant band can pull a mark far out, and the centre too.", "Densities of states are of both spins, and are converged to about 5%, except beside narrow peaks and in dips. Those at the Fermi level are averaged over about 0.1 eV, so beside a steep edge they take in its tail.", "The rest of the states lies in shells that aren't named, such as most elements' outer s, or in no orbital, as between the atoms. Most metals' empty p shells aren't projected on, so their neighbours' counts and shares take in part of that weight.", "The d shell of Y is wide enough to take in part of the neighbours' states, so its weight in the filled states and at the Fermi level can be too high."], "caution": "The crystal's structure or ground state is in some doubt; see the notes after the results.", "structure": {"cell": {"a": 4.481, "b": 7.633, "c": 7.183}, "sites": [["Y", "4b", 0.25, 0.219, 0], ["Zn", "4b", 0.25, 0.581, 0.2003], ["Al", "4b", 0.25, 0.5904, 0.7879]], "relaxed_in": "r²SCAN", "starting_structure": "a calculated one from the Alexandria database"}, "values": {"filled_shells": {"Y 4d": {"electrons_per_atom": 2.4, "centre_eV": -1.91, "lower_mark_eV": -5.6, "upper_mark_eV": -0.2}, "Zn 3d": {"electrons_per_atom": 9.9, "centre_eV": -7.27, "lower_mark_eV": -7.6, "upper_mark_eV": -6.9}, "Al 3p": {"electrons_per_atom": 2.6, "centre_eV": -2.52, "lower_mark_eV": -6.0, "upper_mark_eV": -0.6}}, "states_at_the_fermi_level_per_eV_per_atom": 0.45, "mean_states_per_eV_per_atom_in_ranges_from_the_fermi_level": {"−1.5 to 0 eV": 0.59, "−0.3 to 0 eV": 0.54, "0 to 0.3 eV": 0.42, "0 to 1.5 eV": 0.43}, "shares_at_the_fermi_level_percent": {"Y 4d": 62, "Al 3p": 20, "Zn 3d": 1, "the rest": 17}, "states_at_the_fermi_level_per_eV_per_atom_of_its_element": {"Y 4d": 0.84, "Zn 3d": 0.012, "Al 3p": 0.27}}, "ground_state": {"method": "r²SCAN", "program": "our DFT code", "energy_above_hull_meV_per_atom": 14, "magnetic_order": "ferromagnetic"}, "notes_on_the_results": {"notes": ["Within 1.5 eV of the Fermi level the density of states, per eV and atom and averaged over about 0.1 eV, is highest (0.69) at −1.40 eV. Within 1.5 eV of the Fermi level it is lowest (0.37) at +0.70 eV.", "The remaining notes are on the crystal's structure and ground state.", "The crystal lies 14 meV per atom above another structure of this formula, one built by analogy with a form of HoRhAl, in space group Pnma.", "DFT often gives a metal weak moments that the real one lacks, so this one's may not be real."]}, "run_times": {"this_property": ["Our DFT code, r²SCAN single point with density of states (6 atoms, 9×9×9 k-mesh, 17×17×17 k-mesh for the density of states, spin-polarised): 37 s on 16 vCPUs (AMD EPYC)."]}}